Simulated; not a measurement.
{"formula": "SrCu3Pd4O12", "space_group": "Im-3", "property": "magnetic ground state among collinear orders", "method": {"name": "r²SCAN+U (U = 3 eV on Cu)", "program": "dft", "known_error": "It can choose the wrong order, or give one to a crystal that really has none, and on three antiferromagnets of divalent Cu in our tests, r²SCAN with a U made the strongest coupling 1.3 to 1.9 times the measured one. Its competing phases and elements may have used any of our builds. Put on one zero, their energies agreed within 0.13 meV per atom in nine of ten, but about one magnetic run in fifty ended in another state."}, "notes": ["The moments are spins alone, and a site's is that within a sphere whose radius is about 0.4 of its atom's shortest bond.", "The polarisation is averaged over about 0.1 eV."], "caution": "Some of these results are doubtful; see the notes after them.", "values": {"magnetic_order": "ferromagnetic", "kind_of_order_is_decided_in_this_method": false, "net_moment_μB_per_formula_unit": 3.0, "magnetisation_T": 0.17, "site_moments_μB": {"Cu": 0.63, "Pd": 0.07, "O": 0.07}, "spin_polarisation_at_fermi_level_percent": 80, "list_of_orders": [{"order": "parallel spins", "energy_meV_per_magnetic_atom": 0}, {"order": "spins opposed in 1/3 of the Cu–Cu pairs at 3.75 Å", "energy_meV_per_magnetic_atom": 1.9}, {"order": "spins opposed in all of the Cu–Cu pairs at 3.75 Å", "energy_meV_per_magnetic_atom": 2.3}, {"order": "spins opposed in 2/3 of the Cu–Cu pairs at 3.75 Å", "energy_meV_per_magnetic_atom": 4.7}]}, "structure": {"cell": {"a": 7.496}, "sites": [["Sr", "2a", 0, 0, 0], ["Cu", "6b", 0, 0.5, 0.5], ["Pd", "8c", 0.25, 0.25, 0.25], ["O", "24g", 0, 0.1734, 0.3101]], "relaxed_in": "r²SCAN+U (U = 3 eV on Cu)", "starting_structure": "a calculated one from the Alexandria database"}, "ground_state": {"method": "r²SCAN+U", "program": "dft", "energy_above_hull_meV_per_atom": 10}, "notes_on_the_results": {"notes": ["By their coarse meshes of k-points, the list's energies can be several meV off.", "The magnetic order is undecided, since the lowest states are too close to rank with confidence. One of them has opposed spins and no net moment, and the values are for another.", "This is the lowest state found from seven collinear starts. The list's distances and energies, per Cu, are from rougher runs with fewer k-points, on the structure relaxed from parallel spins. With the full k-points, and relaxed only where that promised a gain, the best other state lies 2.2 meV per Cu higher. The list leaves out the state without moments, which lies at +202.", "The electrons with a U may settle in several states, and this is the lowest that a search found in this cell.", "The minority spin has a gap of 0.14 eV, with the Fermi level within 0.05 eV of its upper edge.", "The crystal comes out as a metal with its U, which suits insulators: a U favours moments, and an order of charges or orbitals that would open a gap can be missed."]}}